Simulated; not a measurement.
{"formula": "Cu3AsSe4", "space_group": "I-42m", "property": "Seebeck coefficient against doping and temperature", "of": {"carriers": "holes"}, "method": {"name": "Boltzmann equation at a constant relaxation time, on r²SCAN's bands with spin–orbit coupling", "program": "The DFT code and BoltzTraP2 26.3.1", "known_error": "In our tests on six undoped semimetals at 300 K, it had the wrong sign in four, and missed the measured coefficients by 9 to 177 μV/K. Our only test on a doped crystal whose bands overlap by over 0.1 eV in r²SCAN was Cu₃SbSe₄, which is really a semiconductor, and there it missed measured coefficients by up to 340 μV/K."}, "notes": ["BoltzTraP2 interpolated the bands from 696 k-points that symmetry leaves distinct, and misses further points near the edges by about 3 meV.", "Each mass is that of one parabolic band with as many holes and the same conductivity or Seebeck coefficient. Those are of the holes alone, and count the undoped crystal's own among them.", "The values without an axis are for grains of all orientations side by side.", "While one sign of carrier conducts, the coefficient depends on how the relaxation time changes with energy, and not on its length. The second set of values has scattering in proportion to the density of states, which in doped crystals missed measurements by more, nearly always falling short, and sometimes had the wrong sign. Among undoped semimetals it had the measured sign in CoSi, NbP, NbAs and TaAs, but on r²SCAN's bands not in Fe₂VAl.", "Doping only moves the Fermi level in the static crystal's bands, which is crude at 10²¹ per cm³. Phonon drag and polarons are left out, and whether the crystal can be so doped or so heated isn't calculated.", "The remaining notes are on the crystal's structure and ground state.", "r²SCAN puts Cu's and Ag's filled d levels too high, so such a compound's gap is typically 0.6 to 1.1 eV too narrow, and can close."], "caution": "Some of these results are doubtful; see the notes after them.", "values": {"net_doping_per_cm3": [1e+18, 1e+19, 1e+20, 1e+21], "seebeck_coefficient_microvolt_per_K": {"300 K": [22, 22, 22, 23], "600 K": [35, 36, 37, 42], "900 K": [43, 44, 45, 54]}, "seebeck_coefficient_with_scattering_by_density_of_states_microvolt_per_K": {"300 K": [20, 20, 20, 11], "600 K": [25, 25, 25, 18], "900 K": [25, 25, 25, 20]}, "seebeck_coefficient_by_axis_microvolt_per_K": {"a": {"300 K": [15, 15, 16, 21], "600 K": [23, 23, 25, 37], "900 K": [28, 28, 31, 46]}, "c": {"300 K": [40, 40, 39, 27], "600 K": [69, 69, 67, 54], "900 K": [86, 86, 85, 75]}}, "conductivity_over_relaxation_time_1e18_per_ohm_m_s": {"300 K": [64, 64, 66, 85], "600 K": [67, 68, 69, 86], "900 K": [73, 73, 74, 88]}, "conductivity_over_relaxation_time_by_axis_1e18_per_ohm_m_s": {"a": {"300 K": [69, 69, 71, 88], "600 K": [74, 74, 75, 90], "900 K": [81, 81, 82, 93]}, "c": {"300 K": [53, 54, 56, 80], "600 K": [54, 55, 57, 79], "900 K": [57, 58, 59, 79]}}, "undoped_seebeck_coefficient_microvolt_per_K": {"300 K": 22, "600 K": 35, "900 K": 43}, "undoped_seebeck_coefficient_with_scattering_by_density_of_states_microvolt_per_K": {"300 K": 20, "600 K": 25, "900 K": 25}, "undoped_seebeck_coefficient_by_axis_microvolt_per_K": {"a": {"300 K": 15, "600 K": 23, "900 K": 28}, "c": {"300 K": 40, "600 K": 69, "900 K": 86}}, "undoped_conductivity_over_relaxation_time_1e18_per_ohm_m_s": {"300 K": 64, "600 K": 67, "900 K": 73}, "undoped_conductivity_over_relaxation_time_by_axis_1e18_per_ohm_m_s": {"a": {"300 K": 69, "600 K": 74, "900 K": 81}, "c": {"300 K": 53, "600 K": 54, "900 K": 57}}, "undoped_carriers_of_each_sign_per_cm3": {"300 K": 6.8e+20, "600 K": 7.7e+20, "900 K": 9.2e+20}, "fermi_level_below_the_valence_band_top_eV": {"300 K": [0.23, 0.24, 0.24, 0.33], "600 K": [0.23, 0.23, 0.24, 0.32], "900 K": [0.23, 0.23, 0.24, 0.31]}, "conductivity_mass_in_electron_masses": {"300 K": [0.54, 0.54, 0.54, 0.58], "600 K": [0.57, 0.57, 0.57, 0.61], "900 K": [0.61, 0.61, 0.62, 0.66]}, "seebeck_mass_in_electron_masses": {"300 K": [1.6, 1.6, 1.6, 1.7], "600 K": [1.6, 1.6, 1.6, 1.7], "900 K": [1.7, 1.7, 1.7, 1.7]}, "highest_power_factor_over_relaxation_time_1e10_W_per_m_K2_s": {"300 K": 4.4, "600 K": 15, "900 K": 26}, "doping_at_that_power_factor_per_cm3": {"300 K": 1e+21, "600 K": 1e+21, "900 K": 1e+21}, "seebeck_coefficient_at_that_power_factor_microvolt_per_K": {"300 K": 23, "600 K": 42, "900 K": 54}, "overlap_of_these_bands_eV": 0.53}, "structure": {"cell": {"a": 5.567, "c": 11.045}, "sites": [["Cu", "2a", 0, 0, 0], ["Cu", "4d", 0, 0.5, 0.25], ["As", "2b", 0, 0, 0.5], ["Se", "8i", 0.2463, 0.2463, 0.1289]], "relaxed_in": "r²SCAN", "starting_structure": "a calculated one from the Materials Project"}, "ground_state": {"method": "r²SCAN", "program": "dft", "energy_above_hull_meV_per_atom": 0, "magnetic_order": "none"}, "notes_on_the_results": {"notes": ["The undoped crystal's own electrons and holes change the coefficient by 10 μV/K or more up to 10²¹ per cm³ at 300 K, up to 10²¹ at 600 K and up to 10²¹ at 900 K, and the second set's often at heavier doping and lower temperature too. Those values hang on the overlap, and on giving electrons and holes the same relaxation time. r²SCAN can close a real gap. HSE06 gives these bands no gap.", "The bands have an overlap of 0.53 eV, against an overlap of 0.51 eV without spin–orbit coupling. A narrow gap or an overlap can change much with the method, and these results with it.", "Within 0.3 eV of their top, the valence bands have maxima at Γ (one valley) and at Γ (one valley, 0.16 eV lower).", "If the real crystal has a gap, even HSE06 may leave it too narrow or closed, since the structure was relaxed without one, which can move the bonds that set it.", "The undoped values hang on the overlap, and the coefficient above all on the assumption that electrons and holes have the same relaxation time.", "The highest power factor is sought among the dopings of 10¹⁷ to 10²¹ per cm³ that give the coefficient the carriers' own sign, and leave the Fermi level within 0.5 eV of the overlap. At 300, 600 and 900 K it is still rising at one of those limits. At 300, 600 and 900 K its coefficient is under 100 μV/K in size, so the carriers' own conduction of heat would leave a poor thermoelectric.", "The remaining notes are on the crystal's structure and ground state.", "Learned potentials relaxed some other structures of this formula and put them higher, and DFT didn't calculate them, so one may still be lower."]}, "run_times": {"this_property": ["r²SCAN+SOC single point with band energies, 4 runs (8 atoms, 288 k-points): from 45 s (bands at 30 k-points) to 4.0 min (bands at 267 k-points) on 16 vCPUs, summing to 8.8 min.", "BoltzTraP2, band interpolation and Boltzmann transport (8 atoms, 14 bands, 696 irreducible k-points): 27 s on 4 vCPUs (AMD EPYC).", "BoltzTraP2, band interpolation and search for valleys (8 atoms, 14 bands, 696 irreducible k-points): 21 s on 4 vCPUs (AMD EPYC).", "Together these used 2.4 vCPU-hours."]}}